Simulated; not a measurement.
{"formula": "Na3SmBr6", "space_group": "R-3", "property": "point defect", "of": {"defect": "Br vacancy"}, "method": {"name": "HSE06 supercell at one k-point, with the atoms held where r²SCAN+rVV10 left them after a search in PBEsol, and corrected for its size", "program": "VASP 6.6.1, with our DFT code for the band gap and the permittivities, and pydefect 0.10.1 for the correction", "known_error": "Seven anion vacancies' levels were 0.5 eV from measured ones on average."}, "notes": ["Charges from +1 to −1 were calculated, in a supercell of 50 atoms whose images lie 10.8 Å apart. There, at one mean-value k-point, away from Γ, VASP relaxed seven defect structures with PBEsol, and then, with r²SCAN+rVV10, the best at each charge that the defect held. A relaxation stops, often at its first step in the second functional, once it is predicted to gain under 4 meV more in the first or 8 meV in the second, and that gain is counted. One that runs out of steps may have up to 50 meV left. The size correction (after Kumagai and Oba) uses a static permittivity of 5.7 to 7.9 by axis.", "The remaining notes are on the crystal's structure and ground state.", "Sm is calculated as trivalent, with its 4f electrons held in the core, so their moment and levels are left out. Its PAW file is pslibrary's, regenerated with an added f projector that was set by agreement with VASP.", "Sm's empty 4f level may really lie below the conduction band, and narrow the gap.", "The gap in r²SCAN+rVV10 is usually too narrow, unless a real 4f level lies inside it."], "caution": "Some of these results are doubtful; see the notes after them.", "structure": {"cell": {"a": 7.297, "c": 20.157}, "sites": [["Na", "3a", 0, 0, 0], ["Na", "6c", 0, 0, 0.3116], ["Sm", "3b", 0, 0, 0.5], ["Br", "18f", 0.0137, 0.3646, 0.252]], "relaxed_in": "r²SCAN+rVV10", "starting_structure": "a calculated one from the Open Quantum Materials Database"}, "values": {"host_band_gap_eV": 5.59, "stable_charges": [1, 0, -1], "transition_levels": [{"charges": "+1/0", "above_valence_band_eV": 4.53, "below_conduction_band_eV": 1.06}, {"charges": "0/-1", "above_valence_band_eV": 5.04, "below_conduction_band_eV": 0.55}]}, "ground_state": {"method": "r²SCAN+rVV10", "program": "our DFT code", "energy_above_hull_meV_per_atom": 38, "magnetic_order_without_4f_moments": "none"}, "notes_on_the_results": {"notes": ["VASP then ran HSE06 on three of the defect's structures and on the perfect cell, with the atoms held. Those are the states that were stable in r²SCAN or might become so, and the hybrid hasn't tested any other charge. The valence-band top is the perfect cell's highest level, moved by r²SCAN's step from its k-point to the true top, and the gap of 5.6 eV is HSE06's by our DFT code. The 4f electrons of Sm are held in the core, so any band edge, level or trapping that they would bring is left out.", "As the Fermi level rises through the gap, the defect's charge goes from +1 to 0, then −1. (+1/0) lies 4.53 eV above the valence-band top and 1.06 eV below the conduction-band bottom. (0/−1) lies 5.04 eV above the valence-band top and 0.55 eV below the conduction-band bottom.", "Counting from the valence-band top, the study from r²SCAN+rVV10's energies, in the same gap, has (+1/0) at 4.33 eV; (0/−1) at 5.12 eV.", "At a charge of +1, its nearest Sm (at first 2.85 Å away) moves about 0.45 Å outwards, and its 3 nearest Na (at first 2.88 to 3.08 Å away) move about 0.3 Å outwards. At a charge of 0, with one unpaired electron and 68% of the atoms' spin on one Sm, its nearest Sm (at first 2.85 Å away) moves about 0.15 Å inwards, and its 3 nearest Na (at first 2.88 to 3.08 Å away) move by up to 0.1 Å outwards and 0.3 Å inwards. At a charge of −1, its nearest Sm (at first 2.85 Å away) moves about 0.35 Å inwards, and its 3 nearest Na (at first 2.88 to 3.08 Å away) move by 0.1 to 0.9 Å inwards.", "In the study in r²SCAN, the last electron at a charge of −1 is bound hardly more deeply, if at all, than one that traps itself in the perfect crystal, which gains 0.51 eV with its self-interaction avoided. So it may belong or pass to the host, and that charge may not be stable. HSE06 often makes so wide a gap too narrow, by a few tenths of an eV or, in the widest, by over 2 eV, so levels may lie further from one edge or both than is given, and one just inside the true gap may be missed.", "The remaining notes are on the crystal's structure and ground state.", "Another structure of this formula, one built by analogy with a form of Na₃GdBr₆, in space group R3, lies 13 meV per atom below the crystal."]}, "run_times": {"this_property": ["Our DFT code, r²SCAN single point, 2 runs (10 atoms): 8 s (50 k-points) and 13 s (5×5×5 k-mesh) on 4 vCPUs (Intel Xeon).", "Our DFT code, r²SCAN single point with band energies, 4 runs (10 atoms): from 11 s (50 k-points, bands at 19 k-points) to 15 s (50 k-points, bands at 47 k-points) on 4 vCPUs (Intel Xeon), summing to 52 s.", "Our DFT code, HSE06 single point with band energies (10 atoms, 16 k-points, bands at 4 k-points): 45 s on 16 vCPUs (Intel Xeon).", "Our DFT code, r²SCAN DFPT Γ-point phonons, permittivity and Born charges with their ground state (10 atoms, 50 k-points, 72-point k-mesh for the field's response in a reduced basis, 256-point k-mesh for the sum of the electric susceptibility): 3.4 min on 16 vCPUs (Intel Xeon).", "pydefect, finite-size charge corrections, 8 runs: 2 to 3 s each on 4 vCPUs (AMD EPYC), summing to 19 s.", "Its runs, timed or not, include those on the perfect crystal, and the semilocal search for the defect's structures."]}}